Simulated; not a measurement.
{"formula": "TlEu(SO4)2", "space_group": "P2/c", "property": "effective masses", "method": {"name": "r²SCAN without spin–orbit coupling or phonons, as the bare bands' conductivity masses, averaged over each edge's carriers at 300 K", "program": "The DFT code and BoltzTraP2 26.3.1"}, "notes": ["A carrier's mass is the harmonic mean over directions.", "The distance to the next band is the least at one k-point, among the states within 0.1 eV of the edge.", "A density-of-states mass is that of one band with both spins which would hold as many carriers.", "Spin–orbit coupling on its heavy atoms can change the masses markedly.", "The moments are held in their order, which a real crystal may have lost at 300 K. Another order, even of nearly the same energy, can halve or double a heavy mass.", "Values are capped at 50 mₑ. A heavier mass is only rough, and the interpolation's noise can make it far too light.", "Coordinates of k are in the reciprocal axes of the conventional cell.", "The remaining notes are on the crystal's structure and ground state.", "r²SCAN puts Eu's filled 4f levels too high, which narrows the gap of a compound of divalent Eu or closes it, and its volume can be 5% too small. It also binds trivalent Eu too weakly, by about 0.6 eV for each Eu atom beyond its usual error, in our test against measurement.", "Beside the open 4f shell of trivalent Ce, Eu or Yb, the gap in r²SCAN usually opens at the 4f levels, and was 4 to 8 times too narrow in our tests on five oxides.", "r²SCAN can choose the wrong magnetic order, or give one to a crystal that really has none."], "caution": "Some of these results are doubtful; see the notes after them.", "values": {"electron_mass_mₑ": "over 50", "electron_masses_by_direction_mₑ": {"along b": 26, "at 16° from c": "over 50", "at 16° from the normal to the bc plane": "over 50"}, "electron_density_of_states_mass_mₑ": 20, "effective_density_of_conduction_states_at_300_K_per_cm3": 2.2e+21, "conduction_bottom_at": "zone-boundary point k = (0.5, 0, 0)", "distance_to_the_next_conduction_band_of_its_spin_eV": 0.0, "distance_to_the_conduction_bottom_of_the_other_spin_eV": 3.93, "hole_mass_mₑ": 17, "hole_masses_by_direction_mₑ": {"at 15° from c": 11, "across that direction": 23}, "hole_density_of_states_mass_mₑ": 10, "effective_density_of_valence_states_at_300_K_per_cm3": 8e+20, "valence_top_at": "zone-boundary point k = (0.5, 0, 0)", "distance_to_the_next_valence_band_of_its_spin_eV": 0.0, "distance_to_the_valence_top_of_the_other_spin_eV": 0.18}, "structure": {"cell": {"a": 8.827, "b": 5.228, "c": 7.842, "beta": 95.22}, "sites": [["Tl", "2e", 0, 0.1911, 0.25], ["Eu", "2f", 0.5, 0.1069, 0.25], ["S", "4g", 0.2793, 0.3175, 0.8434], ["O", "4g", 0.1379, 0.3066, 0.9233], ["O", "4g", 0.2754, 0.1527, 0.6881], ["O", "4g", 0.3168, 0.4161, 0.2997], ["O", "4g", 0.412, 0.2095, 0.9567]], "relaxed_in": "r²SCAN", "starting_structure": "a guess, made by putting other elements into another crystal's structure, and relaxing or resizing it with learned potentials"}, "ground_state": {"method": "r²SCAN", "program": "dft", "energy_above_hull_meV_per_atom": 0, "magnetic_order": "ferromagnetic", "kind_of_order_is_decided_in_this_method": false}, "notes_on_the_results": {"notes": ["Electrons, whose edge lies at the zone-boundary point k = (0.5, 0, 0): 25.9 mₑ along b, 240 at 16° from c and 500 at 16° from the normal to the bc plane, with a harmonic mean of 67. Their density-of-states mass, that of one band with both spins which would hold as many carriers as all their valleys do, is 19.6 mₑ. At the edge's own wavevector, the next band of its spin lies 0.01 eV higher. Among the states within 0.1 eV of the edge, that vertical distance falls to zero. The other spin's edge lies about 3.93 eV higher.", "HSE06 puts the valence top at zone-boundary point k = (0, 0.5, 0), so the holes' masses may differ from these.", "The gap of these bands, 0.57 eV, is well under HSE06's, 2.69, so their edges may be other states than the real ones, or have other shapes.", "The remaining notes are on the crystal's structure and ground state.", "Its Eu has a moment of about 6 μB, which marks it as trivalent, or nearly so. The real trivalent ion has no moment in its ground state, since its orbital moment, which is left out here, cancels its spin. r²SCAN also puts its one empty majority-spin 4f level at or just above the Fermi level, which closes any real gap or makes it far too narrow.", "The magnetic order is undecided, since the lowest states are too close to rank with confidence."], "on_the_method": {"known_error": "We have no test on magnets or on bands as narrow as its electrons' and holes', whose masses depend strongly on the functional, and whose real carriers often hop as small polarons."}}, "run_times": {"this_property": ["r²SCAN single point with band energies, 5 runs (24 atoms, 120 k-points, spin-polarised): from 31 s (bands at 5 k-points) to 1.9 min (bands at 320 k-points) on 16 vCPUs, summing to 5.6 min.", "BoltzTraP2, band interpolation and Boltzmann transport (24 atoms, 20 bands, 222 irreducible k-points): 9 s on 4 vCPUs (AMD EPYC).", "Together these used 90 vCPU-minutes."]}}